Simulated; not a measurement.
{"molecule": "TiCpH2", "what": "How (cyclopentadienyl)dihydridotitanium ionises, takes up an electron and breaks into ions, in the gas", "formula": "C5H7Ti", "ligands": {"Cp": "cyclopentadienyl"}, "about": "Each species is calculated as one molecule in vacuum, in its lowest form found. Molecules are chosen to fill series, and some have never been made.", "series": ["The ions of MCpH2, in the gas", "The ions of TiH2X, in the gas", "The ions of TiCpX2, in the gas", "The ions of TiCpHₙ, in the gas", "Ions by the loss of Cp from MCpH2, in the gas", "Ions by the loss of X from TiH2X, in the gas", "Ions by the loss of Cp from TiCpX2, in the gas", "Ions by the loss of Cp from TiCpHₙ, in the gas", "Ions by the loss of H from MCpH2, in the gas", "Ions by the loss of H from TiH2X, in the gas", "Ions by the loss of X from TiCpX2, in the gas", "Ions by the loss of H from TiCpHₙ, in the gas"], "method": {"program": "PySCF 2.15.1, with density fitting. Our own code converges most of its orbitals, by direct minimisation, moves the atoms, and does some of its sums in a faster order.", "structures": "Relaxed in ωB97X-D3(BJ) and def2-TZVP (def2-SVP on C and H past 12 atoms), with core potentials beyond Kr, and with diffuse s and p functions for an anion. Differences of its forces gave the harmonic vibrations. Hirshfeld's charges and spins rest on spherical, spin-restricted Hartree–Fock atoms in their ground configurations, with fractional fillings.", "search": "A neutral's shapes, conformers and spins were searched with the learned potential OrbMol-v2, and then with DFT. Each ion was relaxed in its likely spins, first in def2-SVP, from the neutral's structure, from forms that the potential proposed and, with up to 8 atoms, from stretched and bent ones. It's the lowest form that any start reached, even if its bonds changed. Other isomers weren't searched for, and may lie lower.", "energies": "Differences of single points on those structures, with all electrons and scalar relativity (X2C), in x2c-TZVPPall with diffuse s, p and d functions (on H, x2c-TZVPall with a diffuse s). Each electronic state is the lowest found in ωB97X-D3(BJ), and the other methods start from it. Open shells are unrestricted, and so is a singlet where that was found to lower it. The main method is ωB97M-V, whose VV10 term is added after convergence, and B2GP-PLYP is a double hybrid. Each species has the spin that is lowest in ωB97M-V, unless all three other functionals put another lower. PBE0, and r²SCAN more so, tend to spread a hole or an extra electron too widely, which makes such ions too stable. An anion counts only if it holds its electron, in ωB97M-V and at its own structure, since the energy of one that doesn't depends on the basis.", "CCSD(T)": "On BHandHLYP's determinant of the same state, in x2c-QZVPPall with diffuse s to f functions (on H, x2c-TZVPPall with diffuse s and p). The empty orbitals are cut to the natural ones with fillings over about 10⁻⁴, and MP2 adds the rest. The valence is correlated, with the outer core of groups 1 to 12 and the filled d shell of groups 13 and 14. It isn't extrapolated to a complete basis.", "shared_terms": "Every method's value includes the same spin–orbit shift, from two-component X2C with Boettger's screening, in a split-valence basis, with 30% exact and 70% non-collinear Slater exchange, whose spin part is scaled where a transition metal's spin would otherwise change. In tests that scaling itself lowered a state by up to 0.14 eV (2% of an ionisation energy), and which states had it isn't recorded. The shift can also miss much of a degenerate level's lowering, which matters most in small radicals of heavy metals. Adiabatic values and thresholds are for 0 K, with the same unscaled zero-point energies. Vertical ones have none. An affinity is positive where the anion lies below the neutral.", "neutrals_whose_search_was_refined_in_PBE0-D3(BJ)_in_dft": ["TiCpH2", "TiH2", "Cp"]}, "checks_against_measurements": ["On 24 measured vertical ionisation energies of transition metals' compounds (d⁰ and d¹⁰ halides and oxides, metallocenes and two carbonyls), ωB97M-V is off by a mean of 0.22 eV (2.3%), which passes the limit of 5% that was set beforehand, as do its trends. It had no case like this one, so this counts as unchecked.", "On 23 measured adiabatic ionisation energies of transition metals' compounds (small oxides, carbonyls, Cp compounds and three monofluorides), ωB97M-V is off by a mean of 0.22 eV (2.9%), which passes the limit of 5% that was set beforehand, as do its trends. It had no case like this one, so this counts as unchecked.", "On 36 measured adiabatic electron affinities of transition metals' compounds (mostly oxides and carbonyls, with only two halides), ωB97M-V is off by a mean of 0.20 eV (9.8%), which passes the limit of 12% that was set beforehand, as do its trends. It had no case like this one, so this counts as unchecked.", "On 14 measured vertical detachment energies (two thirds of them of metal halides' closed-shell anions), ωB97M-V is off by a mean of 0.13 eV (2.7%), but that is too few to judge. It gave no value for 1 more. Its mean signed error is -2.0%, and its largest is 0.22 eV. Its differences between related molecules are 17% off, and 5 of the 5 that are clearly not zero have the right sign. The other methods' mean errors are PBE0-D3(BJ) 11.1% on 14, r²SCAN-D4 15.0% on 14, B2GP-PLYP-D3(BJ) 5.4% on 14, CCSD(T) 1.2% on 14.", "On 16 measured thresholds of dissociative ionisation (of halomethanes, three hydrides and three carbonyls), ωB97M-V is off by a mean of 0.25 eV (2.1%), which passes the limit of 3% that was set beforehand, as do its trends. It had no case like this one, so this counts as unchecked.", "Vertical affinities and the other thresholds have no check of their own."], "check_of_the_search": "120 of these molecules, of up to 25 atoms, were drawn at random and calculated again from other starts, with twice the search. Of 63 main-group ones, 59 kept their ionisation energies and adiabatic affinity within 0.05 eV (about 0.5% of an ionisation energy), and in 1 a value changed by over 0.2 eV or only one search found the ion. Of 57 with a transition metal, 54 kept their ionisation energies and adiabatic affinity within 0.05 eV (about 0.5% of an ionisation energy), and in none a value changed by over 0.2 eV or only one search found the ion.", "check_in_a_second_code": "Psi4 1.11 repeated ωB97M-V's single points for 56 small molecules drawn at random, from its own first guess and with no search for the electronic state. Of 99 adiabatic ionisation energies and affinities, 88 agree within 0.02 eV (about 0.2% of an ionisation energy, or 1% of an affinity), and 9 differ by over 0.1 eV. In 8 of those Psi4's total energies are the higher, as they would be if it stopped in a higher state. The median difference is 0.3 meV. ", "doubts": ["Some of these results are doubtful; see the notes after them."], "ionisation": {"vertical_ionisation_energy": {"eV": {"ωB97M-V": 7.57, "PBE0-D3(BJ)": 7.47, "r²SCAN-D4": 7.33, "B2GP-PLYP-D3(BJ)": 7.36, "CCSD(T)": 7.43}, "agreement": "They agree on its sign, and span 0.24 eV (3% of ωB97M-V's).", "of_which_eV": {"spin–orbit": 0.0}}, "adiabatic_ionisation_energy": {"the_ion_is": "rearranged", "eV": {"ωB97M-V": 6.36, "PBE0-D3(BJ)": 6.25, "r²SCAN-D4": 6.32, "B2GP-PLYP-D3(BJ)": 6.34, "CCSD(T)": 6.51}, "agreement": "They agree on its sign, and span 0.26 eV (4% of ωB97M-V's).", "of_which_eV": {"zero-point": 0.1, "spin–orbit": 0.0}}, "the_ion's_relaxation_from_the_neutral's_structure_in_ωB97M-V_eV": -1.31, "the_orbital_that_is_emptied_in_ωB97M-V": {"percent_on": {"Ti 3d": 82, "Ti 4s": 8, "beyond the free atoms' filled and partly filled shells": 4}, "rms_radius_Å": 1.2, "without_that_electron_it_is_a": "singlet"}, "notes": ["TiCpH2⁺ has 1 new H–H contact at a bonding distance (0.78 Å).", "A spectrum is unlikely to show the adiabatic value, since that form is so unlike the neutral, and a barrier may lie between them.", "In the search's def2-SVP, the lowest form with the neutral's bonds is a singlet 1.0 eV higher, which may not be a minimum."]}, "attachment": {"vertical_electron_affinity": {"eV": {"ωB97M-V": 0.69, "PBE0-D3(BJ)": 0.71, "r²SCAN-D4": 0.75, "B2GP-PLYP-D3(BJ)": 0.53, "CCSD(T)": 0.61}, "agreement": "They agree on its sign, and span 0.22 eV (32% of ωB97M-V's).", "of_which_eV": {"spin–orbit": 0.0}}, "adiabatic_electron_affinity": {"eV": {"ωB97M-V": 0.98, "PBE0-D3(BJ)": 0.95, "r²SCAN-D4": 0.98, "B2GP-PLYP-D3(BJ)": 0.81, "CCSD(T)": 0.84}, "agreement": "They agree on its sign, and span 0.17 eV (17% of ωB97M-V's).", "of_which_eV": {"zero-point": 0.09, "spin–orbit": 0.0}}, "anion's_vertical_detachment_energy": {"eV": {"ωB97M-V": 1.14, "PBE0-D3(BJ)": 1.11, "r²SCAN-D4": 1.15, "B2GP-PLYP-D3(BJ)": 0.97, "CCSD(T)": 1.01}, "agreement": "They agree on its sign, and span 0.18 eV (16% of ωB97M-V's).", "of_which_eV": {"spin–orbit": 0.0}}, "the_ion's_relaxation_from_the_neutral's_structure_in_ωB97M-V_eV": -0.21, "the_extra_electron's_orbital_in_the_relaxed_anion_in_ωB97M-V": {"percent_on": {"Ti 3d": 92, "C 2p": 6}, "rms_radius_Å": 1.3, "without_that_electron_it_is_a": "doublet"}}, "breaking": {"a_threshold_is": "The least energy that an electron has to bring, for two parts at rest in their lowest forms. An ion can appear later than that, since no barrier or rate of breaking is calculated, and attachment happens only at the molecule's resonances, which aren't calculated either. A negative threshold means that the step gives out energy. To break a bond into neutrals or an ion pair, an electron usually has to excite the molecule first, which can take several eV more than the energy given. Only the breaks that are listed were calculated, and another, such as one within a ligand or the loss of H2 or HX, may need less.", "breaks": [{"parts": [{"species": "TiH2", "name": "titanium dihydride", "spins": {"TiH2": "triplet", "TiH2⁺": "quartet", "TiH2⁻": "quartet"}, "in_ωB97M-V_eV": {"adiabatic ionisation energy, to TiH2⁺ (rearranged)": 6.9, "adiabatic electron affinity": 0.54}, "notes": ["TiH2⁺ has 1 new H–H contact at a bonding distance (0.77 Å).", "In the search's def2-SVP, the lowest form with the neutral's bonds is a doublet 0.9 eV higher, which may not be a minimum."]}, {"species": "Cp", "name": "cyclopentadienyl radical", "spins": {"Cp": "doublet", "Cp⁺": "triplet", "Cp⁻": "singlet"}, "in_ωB97M-V_eV": {"adiabatic ionisation energy": 8.32, "adiabatic electron affinity": 1.78}}], "thresholds": [{"bond dissociation energy at 0 K": "TiCpH2 → TiH2 + Cp", "eV": {"ωB97M-V": 4.04, "PBE0-D3(BJ)": 4.03, "r²SCAN-D4": 4.02, "B2GP-PLYP-D3(BJ)": 4.22, "CCSD(T)": 4.43}, "agreement": "They agree on its sign, and span 0.41 eV (10% of ωB97M-V's).", "of_which_eV": {"zero-point": -0.22, "spin–orbit": 0.0}}, {"dissociative ionisation": "e⁻ + TiCpH2 → TiH2⁺ (rearranged) + Cp + 2 e⁻", "eV": {"ωB97M-V": 10.95, "PBE0-D3(BJ)": 10.89, "r²SCAN-D4": 10.92, "B2GP-PLYP-D3(BJ)": 11.05, "CCSD(T)": 11.55}, "agreement": "They agree on its sign, and span 0.66 eV (6% of ωB97M-V's).", "of_which_eV": {"zero-point": -0.07, "spin–orbit": 0.0}, "dissociation_energy_of_TiCpH2⁺_into_these_in_ωB97M-V_eV": 4.58}, {"dissociative ionisation": "e⁻ + TiCpH2 → TiH2 + Cp⁺ + 2 e⁻", "eV": {"ωB97M-V": 12.36, "PBE0-D3(BJ)": 12.28, "r²SCAN-D4": 12.21, "B2GP-PLYP-D3(BJ)": 12.41, "CCSD(T)": 12.83}, "agreement": "They agree on its sign, and span 0.62 eV (5% of ωB97M-V's).", "of_which_eV": {"zero-point": -0.14, "spin–orbit": 0.0}, "dissociation_energy_of_TiCpH2⁺_into_these_in_ωB97M-V_eV": 6.0}, {"dissociative attachment": "e⁻ + TiCpH2 → TiH2⁻ + Cp", "eV": {"ωB97M-V": 3.5, "PBE0-D3(BJ)": 3.37, "r²SCAN-D4": 3.34, "B2GP-PLYP-D3(BJ)": 3.72, "CCSD(T)": 3.84}, "agreement": "They agree on its sign, and span 0.50 eV (14% of ωB97M-V's).", "of_which_eV": {"zero-point": -0.27, "spin–orbit": 0.0}, "dissociation_energy_of_TiCpH2⁻_into_these_in_ωB97M-V_eV": 4.49}, {"dissociative attachment": "e⁻ + TiCpH2 → TiH2 + Cp⁻", "eV": {"ωB97M-V": 2.26, "PBE0-D3(BJ)": 2.3, "r²SCAN-D4": 2.33, "B2GP-PLYP-D3(BJ)": 2.39, "CCSD(T)": 2.62}, "agreement": "They agree on its sign, and span 0.36 eV (16% of ωB97M-V's).", "of_which_eV": {"zero-point": -0.22, "spin–orbit": 0.0}, "dissociation_energy_of_TiCpH2⁻_into_these_in_ωB97M-V_eV": 3.24}, {"ion pair": "e⁻ + TiCpH2 → TiH2⁺ (rearranged) + Cp⁻ + e⁻", "eV": {"ωB97M-V": 9.16, "PBE0-D3(BJ)": 9.16, "r²SCAN-D4": 9.23, "B2GP-PLYP-D3(BJ)": 9.21, "CCSD(T)": 9.73}, "agreement": "They agree on its sign, and span 0.57 eV (6% of ωB97M-V's).", "of_which_eV": {"zero-point": -0.07, "spin–orbit": 0.0}}]}, {"parts": [{"species": "TiCpH", "name": "(cyclopentadienyl)hydridotitanium", "spins": {"TiCpH": "triplet", "TiCpH⁺": "doublet", "TiCpH⁻": "quartet"}, "in_ωB97M-V_eV": {"adiabatic ionisation energy": 6.61, "adiabatic electron affinity": 0.18}}, {"species": "H", "name": "hydrogen atom", "spins": {"H": "doublet", "H⁺": "singlet", "H⁻": "singlet"}, "in_ωB97M-V_eV": {"adiabatic ionisation energy": 13.45, "adiabatic electron affinity": 0.76}}], "thresholds": [{"bond dissociation energy at 0 K": "TiCpH2 → TiCpH + H", "eV": {"ωB97M-V": 2.42, "PBE0-D3(BJ)": 2.31, "r²SCAN-D4": 2.45, "B2GP-PLYP-D3(BJ)": 2.37, "CCSD(T)": 2.53}, "agreement": "They agree on its sign, and span 0.22 eV (9% of ωB97M-V's).", "of_which_eV": {"zero-point": -0.2, "spin–orbit": 0.0}}, {"dissociative ionisation": "e⁻ + TiCpH2 → TiCpH⁺ + H + 2 e⁻", "eV": {"ωB97M-V": 9.04, "PBE0-D3(BJ)": 8.89, "r²SCAN-D4": 8.99, "B2GP-PLYP-D3(BJ)": 8.97, "CCSD(T)": 9.16}, "agreement": "They agree on its sign, and span 0.27 eV (3% of ωB97M-V's).", "of_which_eV": {"zero-point": -0.13, "spin–orbit": 0.0}, "dissociation_energy_of_TiCpH2⁺_into_these_in_ωB97M-V_eV": 2.68}, {"dissociative ionisation": "e⁻ + TiCpH2 → TiCpH + H⁺ + 2 e⁻", "eV": {"ωB97M-V": 15.87, "PBE0-D3(BJ)": 15.95, "r²SCAN-D4": 16.05, "B2GP-PLYP-D3(BJ)": 15.95, "CCSD(T)": 16.13}, "agreement": "They agree on its sign, and span 0.26 eV (2% of ωB97M-V's).", "of_which_eV": {"zero-point": -0.2, "spin–orbit": 0.0}, "dissociation_energy_of_TiCpH2⁺_into_these_in_ωB97M-V_eV": 9.51}, {"dissociative attachment": "e⁻ + TiCpH2 → TiCpH⁻ + H", "eV": {"ωB97M-V": 2.25, "PBE0-D3(BJ)": 1.95, "r²SCAN-D4": 1.94, "B2GP-PLYP-D3(BJ)": 2.16, "CCSD(T)": 2.29}, "agreement": "They agree on its sign, and span 0.35 eV (16% of ωB97M-V's).", "of_which_eV": {"zero-point": -0.25, "spin–orbit": 0.0}, "dissociation_energy_of_TiCpH2⁻_into_these_in_ωB97M-V_eV": 3.23}, {"dissociative attachment": "e⁻ + TiCpH2 → TiCpH + H⁻", "eV": {"ωB97M-V": 1.66, "PBE0-D3(BJ)": 1.73, "r²SCAN-D4": 1.77, "B2GP-PLYP-D3(BJ)": 1.87, "CCSD(T)": 1.81}, "agreement": "They agree on its sign, and span 0.21 eV (13% of ωB97M-V's).", "of_which_eV": {"zero-point": -0.2, "spin–orbit": 0.0}, "dissociation_energy_of_TiCpH2⁻_into_these_in_ωB97M-V_eV": 2.64}, {"ion pair": "e⁻ + TiCpH2 → TiCpH⁺ + H⁻ + e⁻", "eV": {"ωB97M-V": 8.27, "PBE0-D3(BJ)": 8.3, "r²SCAN-D4": 8.31, "B2GP-PLYP-D3(BJ)": 8.46, "CCSD(T)": 8.43}, "agreement": "They agree on its sign, and span 0.19 eV (2% of ωB97M-V's).", "of_which_eV": {"zero-point": -0.13, "spin–orbit": 0.0}}]}], "notes": ["In ωB97M-V the lowest dissociative ionisation here is e⁻ + TiCpH2 → TiCpH⁺ + H + 2 e⁻, at 9.04 eV. It's the lowest in the other methods too.", "In ωB97M-V the lowest dissociative attachment here is e⁻ + TiCpH2 → TiCpH + H⁻, at 1.66 eV. It's the lowest in the other methods too."]}, "structures": [{"species": "TiCpH2", "spin": "doublet", "⟨S²⟩_in_ωB97M-V": 0.75, "in_ωB97X-D3(BJ)": {"parts": [{"part": "Ti", "count": 1, "Hirshfeld_charge_e": 0.37, "Hirshfeld_spin": 0.96}, {"part": "Cp", "count": 1, "distances_Å": {"Ti–C": [2.321, 2.335, 2.339, 2.361, 2.363]}, "Hirshfeld_charge_e": 0.03, "Hirshfeld_spin": 0.06}, {"part": "H", "count": 2, "distances_Å": {"Ti–H": 1.758}, "Hirshfeld_charge_e": -0.2, "Hirshfeld_spin": -0.01}], "angles_degrees": {"Cp–Ti–H": [118], "H–Ti–H": [124]}, "zero_point_energy_eV": 2.591, "atoms_Å": "Ti 0.000 0.000 0.000; C 0.563 2.249 -0.456; C 1.548 1.411 -1.040; C 2.208 0.714 0.006; C 1.630 1.127 1.236; C 0.613 2.074 0.947; H -0.133 2.891 -0.998; H 1.740 1.301 -2.106; H 3.019 -0.006 -0.113; H 1.897 0.760 2.226; H -0.034 2.559 1.679; H -0.390 -0.893 1.464; H -0.538 -0.477 -1.605"}}, {"species": "TiCpH2⁺", "spin": "triplet", "⟨S²⟩_in_ωB97M-V": 2.01, "spins_relaxed": ["singlet", "triplet"], "starts_relaxed": {"by the learned potential": 44, "by DFT": 5}, "in_ωB97X-D3(BJ)": {"parts": [{"part": "Ti", "count": 1, "Hirshfeld_charge_e": 0.65, "Hirshfeld_spin": 1.82}, {"part": "Cp", "count": 1, "distances_Å": {"Ti–C": [2.267, 2.282, 2.29, 2.314, 2.323]}, "Hirshfeld_charge_e": 0.19, "Hirshfeld_spin": 0.11}, {"part": "H", "count": 1, "distances_Å": {"Ti–H": 2.132}, "Hirshfeld_charge_e": 0.08, "Hirshfeld_spin": 0.04}, {"part": "H", "count": 1, "distances_Å": {"Ti–H": 2.106}, "Hirshfeld_charge_e": 0.09, "Hirshfeld_spin": 0.03}], "angles_degrees": {"Cp–Ti–H": [117, 138], "H–Ti–H": [21]}, "zero_point_energy_eV": 2.694, "atoms_Å": "Ti 0.000 0.000 0.000; C 1.073 1.912 -0.576; C 1.928 0.824 -0.922; C 2.302 0.158 0.276; C 1.678 0.826 1.362; C 0.919 1.911 0.842; H 0.652 2.644 -1.268; H 2.258 0.561 -1.929; H 2.963 -0.707 0.350; H 1.772 0.556 2.416; H 0.354 2.638 1.429; H -0.461 -2.072 -0.203; H 0.316 -2.078 -0.137"}}, {"species": "TiCpH2⁻", "spin": "triplet", "⟨S²⟩_in_ωB97M-V": 2.01, "spins_relaxed": ["singlet", "triplet"], "electronic_energies_of_other_low_spins_over_this_one_eV": {"singlet": {"ωB97M-V": 0.32, "PBE0-D3(BJ)": 0.3, "r²SCAN-D4": 0.27, "B2GP-PLYP-D3(BJ)": 0.29, "note": "This is a mixture of spins (⟨S²⟩ is 1.00 in ωB97M-V), so the pure singlet's gap may differ much. It's probably about twice as large."}}, "starts_relaxed": {"by the learned potential": 44, "by DFT": 4}, "in_ωB97X-D3(BJ)": {"parts": [{"part": "Ti", "count": 1, "Hirshfeld_charge_e": -0.02, "Hirshfeld_spin": 1.77}, {"part": "Cp", "count": 1, "distances_Å": {"Ti–C": [2.378, 2.397, 2.406, 2.438, 2.441]}, "Hirshfeld_charge_e": -0.41, "Hirshfeld_spin": 0.2}, {"part": "H", "count": 2, "distances_Å": {"Ti–H": 1.88}, "Hirshfeld_charge_e": -0.28, "Hirshfeld_spin": 0.01}], "angles_degrees": {"Cp–Ti–H": [124, 126], "H–Ti–H": [110]}, "zero_point_energy_eV": 2.505, "atoms_Å": "Ti 0.000 0.000 0.000; C -1.331 -1.891 -0.555; C -2.078 -1.130 0.390; C -1.390 -1.169 1.631; C -0.218 -1.945 1.453; C -0.177 -2.397 0.108; H -1.596 -2.051 -1.601; H -3.003 -0.589 0.186; H -1.695 -0.670 2.553; H 0.553 -2.117 2.206; H 0.606 -3.013 -0.337; H -0.613 1.285 -1.228; H 1.711 0.461 0.629"}}], "notes_on_the_results": {"doubts": ["ωB97M-V is 0.60 eV from CCSD(T) for e⁻ + TiCpH2 → TiH2⁺ (rearranged) + Cp + 2 e⁻ (and over 0.35 eV for 4 more thresholds), so the main value is unsure.", "The doublet of TiH2⁻ lies too close to its quartet to be sure of its spin.", "The doublet of TiCpH⁻ lies too close to its quartet to be sure of its spin."]}, "run_times": ["ωB97X-D3(BJ) relaxations of a neutral species, with its vibrations, and its single points in four functionals and with spin–orbit coupling, and its ions at that structure, its Hartree–Fock orbitals and its dipole in small fields, in PySCF, 2 runs (12 to 13 atoms): 1,209 to 1,862 s each on 8 vCPUs (AMD EPYC).", "CCSD(T) in a quadruple-zeta basis, in PySCF, 12 runs (12 to 13 atoms): 460 to 3,342 s each on 16 vCPUs (AMD EPYC, Intel Xeon).", "search over the ions' shapes, conformers and spins, with the learned potential OrbMol-v2, 4 runs (3 to 13 atoms): 22 to 111 s each on 4 vCPUs (AMD EPYC, Intel Xeon).", "ωB97X-D3(BJ) relaxations of a cation, with its vibrations, and its single points in four functionals and with spin–orbit coupling, in PySCF, 2 runs (12 to 13 atoms): 855 to 1,428 s each on 8 vCPUs (AMD EPYC).", "ωB97X-D3(BJ) relaxations of an anion, with its vibrations, and its single points in four functionals and with spin–orbit coupling, in PySCF, 2 runs (12 to 13 atoms): 1,341 to 1,742 s each on 8 vCPUs (AMD EPYC).", "ωB97X-D3(BJ) relaxations of a neutral species, with its vibrations, and its single points in four functionals and with spin–orbit coupling, and its ions at that structure, its Hartree–Fock orbitals and its dipole in small fields, in PySCF, 3 runs (1 to 10 atoms): 6 to 519 s each on 4 vCPUs (AMD EPYC).", "CCSD(T) in a quadruple-zeta basis, in PySCF, 6 runs (1 to 3 atoms): 4 to 42 s each on 4 vCPUs (AMD EPYC, Intel Xeon).", "ωB97X-D3(BJ) relaxations of a cation, with its vibrations, and its single points in four functionals and with spin–orbit coupling, in PySCF, 3 runs (1 to 10 atoms): 4 to 537 s each on 4 vCPUs (AMD EPYC, Intel Xeon).", "ωB97X-D3(BJ) relaxations of an anion, with its vibrations, and its single points in four functionals and with spin–orbit coupling, in PySCF, 3 runs (1 to 10 atoms): 4 to 441 s each on 4 vCPUs (AMD EPYC).", "CCSD(T) in a quadruple-zeta basis, in PySCF, 3 runs (10 atoms): 145 to 487 s each on 8 vCPUs (AMD EPYC, Intel Xeon).", "search over shapes, conformers and spins, with the learned potential OrbMol-v2 (12 atoms): 39 s on 4 vCPUs (AMD EPYC)."]}